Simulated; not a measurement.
{"formula": "Yb3Zn11", "space_group": "Immm", "property": "orbital make-up of the electronic states", "method": {"name": "r²SCAN, with Löwdin's projections of the states", "program": "our DFT code", "known_error": "In our tests on 61 crystals, our DFT code and VASP agreed within 0.05 eV on a centre and 1 point on a share nine times in ten, but another choice of orbitals often changes a share by 10 to 60% of itself, and typically moves a centre by 0.1 eV, or by 0.3 for an early metal's d and 0.7 for a metal's p."}, "notes": ["Our DFT code projects the states on free atoms' orbitals, made orthogonal by Löwdin's method, and our own script averages over energy, so counts and shares are approximate.", "A shell's centre is the mean energy of the middle 80% of its filled states, over all its element's atoms, and its marks are the means around their 10% and 90% points. Its count includes its share of the bonds, so a formally empty shell has one too.", "In our tests against measurement (in arXiv:1505.05245 and arXiv:2007.11150), r²SCAN put the d states of Zn and Cd 1.6 to 3.2 eV too high.", "Energies are from the Fermi level, and states are counted down to −12 eV, or −17 for Yb 5d and Zn 3d. A shell may have gaps between its marks, so its centre is a mean and needn't be a level. Weight in a distant band can pull a mark far out, and the centre too.", "Densities of states are of both spins, and are converged to about 5%, except beside narrow peaks and in dips. Those at the Fermi level are averaged over about 0.1 eV, so beside a steep edge they take in its tail.", "The rest of the states lies in shells that aren't named, such as most elements' outer s, or in no orbital, as between the atoms. Most metals' empty p shells aren't projected on, so their neighbours' counts and shares take in part of that weight.", "The d shell of Yb is wide enough to take in part of the neighbours' states, so its weight in the filled states and at the Fermi level can be too high.", "These states are calculated without spin–orbit coupling, which would split Yb 4f.", "The remaining notes are on the crystal's structure and ground state.", "r²SCAN binds trivalent Yb too weakly, by about 0.6 eV for each Yb atom beyond its usual error, and divalent YbCl₂ by 0.4, in our tests against measurement. It also puts Yb's filled 4f levels too high, which narrows the gap of a compound of divalent Yb or closes it."], "caution": "The crystal's structure or ground state is in some doubt; see the notes after the results.", "values": {"filled_shells": {"Yb 5d": {"electrons_per_atom": 2.9, "centre_eV": -2.97, "lower_mark_eV": -7.4, "upper_mark_eV": -0.4}, "Yb 4f": {"electrons_per_atom": 13.7, "centre_eV": -0.34, "lower_mark_eV": -0.5, "upper_mark_eV": -0.2}, "Zn 3d": {"electrons_per_atom": 10.0, "centre_eV": -7.54, "lower_mark_eV": -8.1, "upper_mark_eV": -7.0}}, "states_at_the_fermi_level_per_eV_per_atom": 0.56, "mean_states_per_eV_per_atom_in_ranges_from_the_fermi_level": {"−1.5 to 0 eV": 2.33, "−0.3 to 0 eV": 2.83, "0 to 0.3 eV": 0.44, "0 to 1.5 eV": 0.36}, "shares_at_the_fermi_level_percent": {"Yb 4f": 37, "Yb 5d": 29, "Zn 3d": 1, "the rest": 33}, "states_at_the_fermi_level_per_eV_per_atom_of_its_element": {"Yb 5d": 0.76, "Yb 4f": 0.96, "Zn 3d": 0.008}}, "structure": {"cell": {"a": 4.348, "b": 8.72, "c": 12.874}, "sites": [["Yb", "2a", 0, 0, 0], ["Yb", "4i", 0, 0, 0.2939], ["Zn", "2d", 0.5, 0, 0.5], ["Zn", "4h", 0, 0.1813, 0.5], ["Zn", "8l", 0, 0.286, 0.1364], ["Zn", "8l", 0, 0.3569, 0.3389]], "relaxed_in": "r²SCAN", "starting_structure": "a calculated one from the Materials Project"}, "ground_state": {"method": "r²SCAN", "program": "our DFT code", "energy_above_hull_meV_per_atom": 0, "magnetic_order": "none"}, "notes_on_the_results": {"notes": ["Within 1.5 eV of the Fermi level the density of states, per eV and atom and averaged over about 0.1 eV, is highest (12.40) at −0.35 eV. It stays above half of that from −0.42 to −0.23 eV. Within 1.5 eV of the Fermi level it is lowest (0.24) at the upper end of that range.", "The remaining notes are on the crystal's structure and ground state.", "Spin–orbit coupling takes the ground state's density of states at the Fermi level from 0.56 to 1.16 per eV per atom. So large a change may come from a sharp peak, and is then unreliable."]}, "run_times": {"this_property": ["Our DFT code, r²SCAN single point with density of states (14 atoms, 9×9×9 k-mesh, 17×17×17 k-mesh for the density of states): 3.1 min on 16 vCPUs (AMD EPYC)."]}}